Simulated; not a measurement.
{"material": "amorphous Hf₆₁Zr₃₂Y₇ oxide", "nominal_atomic_percent": {"Hf": 20.57, "O": 66.27, "Y": 2.36, "Zr": 10.79}, "how_its_cells_were_made": "The learned potential PET-MAD-S 1.6 cooled 6 melts of about 100 atoms (starting temperature 4400 to 4500 K) at 96 to 290 K/ps, with its pressure corrected to DFT's, to 45% of their starting temperature, and then to 300 K in a few ps. VASP, in r²SCAN+rVV10 without spin, then relaxed each glass's atoms and volume at 0 K. Springs kept the hot anions from pairing. So fast a quench leaves more disorder than a real glass has, and the composition may really crystallise or unmix.", "cell": "Number 1 of 6. One cell's values scatter about the glass's.", "atoms_in_the_cell": {"Hf": 21, "O": 67, "Y": 2, "Zr": 11}, "structure": {"method": "A learned potential's quench, last relaxed in r²SCAN+rVV10 by our DFT code.", "cubic_cell_side_angstrom": 10.826, "positions_angstrom": {"Hf": [[1.76, 8.14, 0.83], [7.91, 7.7, 7.61], [9.21, 5.65, 5.21], [3.88, 0.07, 0.41], [6.54, 1.02, 9.28], [10.61, 2.8, 8.81], [10.32, 8.75, 5.44], [9.36, 0.3, 7.48], [6.59, 4.94, 2.36], [3.03, 4.54, 7.05], [8.24, 2.47, 4.57], [5.06, 8.23, 2.8], [6.87, 10.25, 5.58], [7.7, 3.91, 7.87], [1.35, 10.05, 8.8], [5.02, 6.11, 9.72], [4.85, 8.82, 8.38], [3.25, 10.82, 3.86], [8.07, 6.01, 10.67], [2.35, 7.56, 6.86], [9.15, 10.41, 10.77]], "O": [[3.84, 1.1, 5.42], [5.73, 6.49, 3.5], [0.34, 5.57, 4.55], [3.99, 7.78, 9.9], [2.35, 9.73, 10.5], [10.37, 4.18, 2.31], [0.04, 1.72, 7.09], [2.08, 4.65, 2.82], [5.15, 9.63, 1.4], [1.48, 5.84, 7.43], [8.53, 9.31, 6.46], [6.37, 1.2, 4.6], [10.54, 0.36, 9.35], [9.74, 3.69, 5.4], [9.68, 4.51, 8.26], [6.09, 2.73, 8.31], [3.13, 6.16, 5.34], [1.34, 8.05, 5.14], [8.19, 9.59, 1.51], [8.59, 0.74, 5.65], [4.18, 6.81, 7.49], [7.84, 4.73, 3.96], [2.7, 4.07, 0.38], [2.07, 10.11, 2.26], [5.04, 3.78, 2.53], [7.18, 3.23, 6.08], [2.3, 0.94, 8.56], [4.32, 1.01, 2.36], [6.58, 9.42, 3.75], [10.15, 0.84, 1.23], [10.07, 1.99, 3.54], [10.74, 3.15, 10.79], [0.15, 9.96, 7.0], [10.6, 8.94, 0.58], [6.12, 8.48, 6.6], [1.48, 6.51, 10.53], [6.08, 0.38, 7.21], [1.47, 0.22, 4.85], [10.16, 9.69, 3.62], [9.0, 7.35, 9.25], [3.06, 9.38, 7.52], [5.88, 6.01, 0.68], [7.65, 2.29, 2.64], [0.55, 7.07, 2.21], [7.54, 5.9, 6.63], [10.04, 5.62, 10.66], [4.81, 4.27, 6.05], [7.91, 4.21, 0.85], [8.58, 2.08, 8.46], [9.18, 7.43, 4.23], [3.16, 7.46, 2.19], [4.01, 9.05, 4.26], [6.91, 5.14, 9.21], [4.92, 1.76, 10.46], [9.85, 7.08, 6.75], [2.58, 1.62, 0.45], [6.41, 7.58, 9.02], [7.69, 1.08, 0.19], [8.12, 6.78, 1.69], [1.89, 3.34, 5.71], [5.16, 10.34, 9.62], [3.96, 4.59, 8.95], [3.63, 2.55, 7.45], [8.1, 10.25, 8.95], [1.57, 3.57, 8.56], [1.85, 2.03, 3.12], [1.05, 8.06, 8.47]], "Y": [[5.46, 6.28, 5.66], [6.63, 0.36, 2.3]], "Zr": [[0.85, 4.89, 0.88], [3.32, 2.95, 2.0], [1.97, 6.53, 3.72], [0.44, 0.39, 2.86], [9.25, 2.74, 1.44], [2.04, 1.46, 6.51], [9.43, 8.14, 2.27], [3.21, 2.72, 9.59], [0.59, 3.56, 4.1], [0.01, 6.37, 8.84], [5.36, 2.25, 6.32]]}}, "density": {"method": "The volume that VASP's r²SCAN+rVV10 gave after the learned potential's quench.", "known_error": "It was 4% from the measured density (root mean square) in 45 oxide glasses and dense films.", "g_per_cm3": 7.85}, "thermal_conductivity": {"method": "Calculated by the harmonic theory of Allen and Feldman, in r²SCAN+rVV10 without spin, by our plane-wave PAW DFT code. That relaxed the cell's atoms again at its volume, to 0.003 eV/Å, and found its force constants by perturbation theory, at 500 eV and Γ. They were interpolated to 4×4×4 wavevectors, with the long-ranged forces of the Born charges. A mode's diffusivity sums its couplings to the others by the heat flux, and we gave that sum's delta function a Gaussian's standard deviation of 1.1 meV, which is four spacings of the lower half of the modes. The modes have Bose–Einstein statistics, and the structure is frozen at every temperature. Anharmonicity, the long free paths of sound waves, any electrons' heat and a film's interfaces are left out.", "known_error": "It usually reads low, and it failed its check on films. For about 55 bulk oxide glasses at room temperature, it gave a median 0.8 of the measured value, and 0.65 to 1.1 for eight in ten. About a quarter of those were measured as diffusivities, which we multiplied by our own heat capacities. For 19 oxide and nitride films the median was 0.8 too, but that range was 0.5 to 1.6, and it predicted the changes between one laboratory's films no better than assuming none. In–Zn and In–Ga–Zn oxides read 0.45 to 0.75, and no oxide of Hf or Zr could be checked. Other temperatures are nearly unchecked, and the cold values can be much lower still, as Si₃N₄'s was at 100 K.", "cautions": ["Some of these results are doubtful; see the notes after them."], "at_300_k_w_per_m_k": 0.85, "along_x_y_and_z_at_300_k_w_per_m_k": [0.847, 0.859, 0.845], "by_temperature_w_per_m_k": {"100 K": 0.408, "150 K": 0.573, "200 K": 0.697, "250 K": 0.787, "300 K": 0.85, "400 K": 0.929, "500 K": 0.972, "600 K": 0.998}, "notes_on_the_results": {"cautions": ["In this cell, some interpolated modes away from Γ are imaginary, and are left out."]}}, "dielectric_response": {"method": "Perturbation theory in r²SCAN+rVV10 by our DFT code, on a shifted 2×2×2 mesh, with the ions' part from the harmonic modes at Γ. One soft mode can dominate that part in a cell.", "known_error": "These weren't themselves checked against measurements. In 356 oxide cells both constants were a median 2% above those of a method in VASP, whose static constant erred by about 25% against measured oxides. That one was 1.6 to 1.8 times too high for five of nine films with much La or Zr, and only 0.4 to 0.6 of the four highest measured constants, those of Nb₂O₅, SrTa₂O₆, LaLuO₃ and a bismuth borate.", "electronic_dielectric_constant": 4.42, "static_dielectric_constant": 19.7, "mean_born_charges_e": {"Hf": 4.98, "O": -2.52, "Y": 4.0, "Zr": 5.12}}, "notes_on_the_results": {"remarks": ["1 of the 6 melts showed Bragg peaks at first, and ended amorphous only when cooled again, faster."]}, "run_times": ["r²SCAN+rVV10 relaxation, perturbation theory with a field and Allen–Feldman sums in our DFT code (101 atoms): 802 s on 16 vCPUs (AMD EPYC)."]}